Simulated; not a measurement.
{"material": "amorphous SiO₂/largely crystalline HfO₂ with an oxide layer of 75% Nb and 25% Ba", "family": "dipole layers between amorphous silica and largely crystalline hafnia", "design": {"dopant": "Nb", "codopant": "Ba", "share": 25}, "added_cations_1e14_per_cm2": {"Ba": 1.81, "Nb": 5.44}, "method": "Learned potentials made this structure. NEP89 quenched the two films, and PET-MAD relaxed them, and then, with every mass set to 25 u, melted the middle of the stack at 5000 K, held it at 3200 K for 4.5 ps, cooled it to 1400 K in 9 ps and then to 100 K, and relaxed it. r²SCAN at 500 eV (PAW, Γ point, dipole correction) then relaxed it for up to 12 steps, towards 0.12 eV/Å. Atoms tagged 0 stayed where the potentials put them, and those tagged 2 moved as one body. The undoped stacks' and crystalline oxides' values were calculated beforehand in the DFT code, with the same PAW files. A threshold shift is the vacuum step of a blank, which is the same stack with a layer of HfO₂, less this stack's.", "check_against_measurements": "This method missed its check: for six elements, differences between mean shifts were 0.32 V off, where 0.25 was allowed and predicting no change gives 0.44. That supports a large change's direction, and not its size. The other quantities are unchecked. No measured shift was compared for Ba. No measured shift was compared for Nb.", "limits": "There is no silicon channel, gate metal or fixed charge, and the layer was put at the interface by hand. The potentials have no explicit long-range electrostatics. PET-MAD's energies favour large dipoles more than r²SCAN's do, so it probably exaggerates differences between layers. The slab's free faces can set its gap. The melt's height is fixed by an assumed volume for each oxide, which the added thickness mostly repeats.", "note": "This is one small glass. Its step scatters from glass to glass by 0.6 to 1.2 V, depending on the layer, so only the mean of many is a prediction. A state's shares are as the DFT code divides it among the atoms, and another division would give other shares.", "zero_of_the_shifts": "The blank only adds HfO₂ to HfO₂, which should shift nothing, yet its vacuum step lies 0.26 ± 0.05 V from that of the stack with no layer, for an unknown cause. So the zero of these shifts is unsure by about that much, and those from the blank were mostly more negative than the measured ones.", "threshold_shift_of_all_cells_V": {"mean": -0.672, "standard_error": 0.066, "cells": 127, "mean_from_the_stack_with_no_layer": -0.406}, "r2SCAN": {"vacuum_step_hafnia_less_silica_eV": -1.061, "slab_gap_eV": 3.425, "highest_filled_state_shares": {"Si": 0.0, "O": 0.95, "Hf": 0.04, "Nb": 0.0, "Ba": 0.0}, "lowest_empty_state_shares": {"Si": 0.01, "O": 0.32, "Hf": 0.03, "Nb": 0.64, "Ba": 0.0}, "threshold_shift_V": -0.206, "largest_force_left_eV_per_angstrom": 0.557, "dopants": {"Ba": {"effective_coordination_number": 7.55, "oxygen_bond_angstrom": 2.856, "share_of_its_oxygens_on_Si": 0.19, "share_of_its_oxygens_on_Hf": 0.5}, "Nb": {"effective_coordination_number": 4.59, "oxygen_bond_angstrom": 1.92, "share_of_its_oxygens_on_Si": 0.24, "share_of_its_oxygens_on_Hf": 0.48}}, "Si_O_Si_bridges": 46, "oxygens_on_one_Si": 5, "O_O_bonds": 0}, "structure_from_the_learned_potentials": {"cell_angstrom": [10.5, 10.5, 30.0], "elements": "Si O Si O O O O O O Si O O Si O O O Si O O O Si O O O Si O O O O O Si O Si Si Si Si Si Si O O O O O Si Si O O O Si O O Si O Si Si O O Si O Si O O O O Si O O O O O Si O O O O Hf O O O O Hf O O Hf O Hf Hf O O O O O Hf O Hf O Hf O Hf Hf Hf O Hf O Hf O Hf O Hf O O Hf O O Hf O Hf O O O O O O Hf Hf Hf Hf O O O O Hf O O O O O O O O O Hf O O Nb O O Nb O Ba O O O Ba O O O O O Nb O Nb O Nb O O Nb O O", "tags": "1101011001111011100000001111101011110001110010010010100110011011100100011222211212221212111121121112121222112221121122111211122112222222111122121111111111111111111111111", "positions_angstrom": [[5.618, 6.958, 12.298], [9.264, 1.283, 12.456], [9.562, 9.841, 6.695], [1.451, 7.622, 12.84], [8.583, 8.67, 6.087], [9.904, 6.188, 12.584], [2.341, 1.476, 12.139], [3.155, 3.699, 8.25], [9.185, 4.072, 5.99], [2.101, 2.981, 11.537], [2.636, 8.157, 10.444], [3.439, 0.114, 10.174], [6.476, 8.324, 9.734], [2.905, 9.26, 7.983], [5.102, 0.609, 12.112], [5.575, 3.521, 9.85], [3.47, 9.157, 9.455], [1.441, 1.63, 7.686], [7.373, 2.01, 6.17], [2.531, 6.176, 7.7], [7.741, 3.559, 6.621], [5.068, 5.57, 7.98], [2.299, 7.861, 5.76], [6.284, 1.317, 8.441], [3.498, 0.381, 11.782], [1.464, 2.927, 10.035], [3.745, 1.584, 16.951], [3.641, 3.449, 11.621], [7.367, 10.35, 13.288], [8.574, 0.166, 7.712], [8.985, 0.054, 13.506], [7.752, 3.458, 8.277], [6.295, 9.971, 12.114], [6.797, 2.615, 9.311], [4.689, 4.391, 10.88], [8.278, 2.529, 12.02], [7.122, 0.737, 7.185], [2.515, 6.272, 6.083], [0.587, 4.054, 7.706], [3.095, 9.548, 12.6], [9.884, 4.024, 14.263], [3.736, 5.472, 10.109], [2.121, 0.061, 5.782], [1.067, 1.28, 6.117], [10.417, 7.58, 13.333], [4.037, 5.784, 5.606], [10.129, 0.573, 5.783], [4.97, 8.618, 9.24], [3.575, 5.255, 8.535], [0.416, 9.106, 7.207], [7.146, 2.982, 13.123], [7.108, 8.424, 6.786], [6.368, 6.488, 13.721], [5.492, 5.781, 6.42], [1.964, 9.177, 6.657], [5.617, 5.128, 11.973], [5.698, 8.609, 12.723], [1.657, 3.068, 8.422], [7.347, 8.009, 8.346], [10.196, 4.579, 12.748], [6.932, 9.64, 10.638], [6.373, 9.893, 6.627], [6.39, 7.109, 10.808], [1.202, 4.019, 12.417], [2.796, 8.044, 12.07], [0.985, 2.749, 5.408], [1.237, 5.369, 5.534], [7.607, 2.11, 10.609], [6.233, 7.219, 6.154], [6.572, 4.59, 6.094], [0.334, 4.105, 6.105], [10.345, 7.099, 14.876], [8.327, 2.455, 16.92], [2.451, 8.046, 22.772], [0.688, 3.113, 24.587], [4.2, 6.933, 23.058], [5.945, 5.526, 22.573], [9.492, 1.273, 18.78], [4.563, 4.134, 17.312], [7.704, 0.306, 24.523], [5.849, 0.146, 20.402], [4.196, 3.117, 24.585], [0.694, 0.304, 24.529], [4.193, 1.682, 23.06], [9.496, 3.853, 18.975], [0.7, 6.93, 23.065], [9.486, 5.268, 20.485], [7.691, 3.116, 24.583], [7.765, 4.035, 20.819], [9.545, 5.398, 16.675], [0.621, 1.457, 20.872], [6.759, 4.371, 18.611], [9.442, 4.265, 24.16], [5.768, 1.819, 18.993], [6.071, 5.145, 20.53], [2.438, 0.269, 22.575], [9.434, 0.023, 20.419], [0.708, 9.426, 20.567], [7.789, 2.7, 19.124], [2.442, 4.265, 24.16], [2.522, 0.071, 20.519], [5.943, 2.797, 22.765], [0.751, 7.876, 19.279], [4.192, 5.556, 24.526], [0.69, 1.679, 23.058], [4.206, 8.365, 24.587], [7.649, 7.966, 19.271], [0.692, 6.656, 20.93], [5.945, 4.266, 24.154], [7.699, 8.365, 24.584], [5.95, 8.049, 22.763], [4.259, 7.841, 19.195], [2.582, 9.253, 18.692], [9.443, 5.525, 22.579], [2.588, 5.188, 20.439], [7.563, 7.205, 17.217], [9.453, 9.518, 24.156], [9.453, 8.047, 22.771], [2.389, 3.874, 18.746], [4.16, 1.322, 20.963], [7.698, 9.427, 20.67], [0.704, 8.362, 24.592], [0.788, 4.151, 20.666], [6.13, 5.653, 17.211], [0.715, 2.732, 19.179], [7.695, 1.681, 23.054], [5.952, 9.515, 24.155], [5.884, 9.154, 18.893], [0.75, 0.199, 16.811], [5.947, 0.273, 22.573], [7.691, 5.558, 24.532], [7.699, 6.932, 23.059], [4.196, 0.306, 24.528], [2.441, 2.793, 22.775], [9.448, 0.272, 22.568], [2.436, 5.521, 22.577], [4.189, 6.612, 20.923], [8.935, 8.998, 15.956], [7.76, 6.652, 20.907], [9.493, 6.753, 19.008], [0.694, 5.554, 24.537], [2.451, 9.515, 24.16], [7.708, 1.401, 20.776], [9.442, 2.8, 22.766], [9.553, 7.37, 16.617], [0.77, 7.669, 17.247], [9.345, 9.211, 18.615], [4.096, 2.757, 18.406], [7.302, 0.105, 17.158], [2.519, 5.651, 16.255], [2.378, 1.359, 18.952], [0.571, 3.078, 16.899], [4.158, 9.331, 20.66], [5.879, 8.968, 15.549], [5.966, 6.634, 19.153], [3.944, 6.961, 12.422], [9.704, 9.075, 13.169], [2.467, 6.654, 19.027], [7.075, 4.736, 15.633], [2.52, 0.026, 17.146], [4.569, 4.281, 14.499], [6.207, 4.518, 13.95], [9.243, 0.733, 14.965], [9.027, 0.262, 16.886], [4.601, 6.991, 17.08], [9.187, 3.84, 11.731], [9.538, 3.658, 16.121], [3.326, 9.495, 15.943], [4.37, 4.086, 20.23]]}, "structure_after_r2SCAN": {"cell_angstrom": [10.5, 10.5, 30.0], "elements": "Si O Si O O O O O O Si O O Si O O O Si O O O Si O O O Si O O O O O Si O Si Si Si Si Si Si O O O O O Si Si O O O Si O O Si O Si Si O O Si O Si O O O O Si O O O O O Si O O O O Hf O O O O Hf O O Hf O Hf Hf O O O O O Hf O Hf O Hf O Hf Hf Hf O Hf O Hf O Hf O Hf O O Hf O O Hf O Hf O O O O O O Hf Hf Hf Hf O O O O Hf O O O O O O O O O Hf O O Nb O O Nb O Ba O O O Ba O O O O O Nb O Nb O Nb O O Nb O O", "tags": "1101011001111011100000001111101011110001110010010010100110011011100100011222211212221212111121121112121222112221121122111211122112222222111122121111111111111111111111111", "positions_angstrom": [[5.731, 6.859, 12.299], [9.413, 1.099, 12.246], [9.562, 9.841, 6.695], [1.527, 7.437, 12.722], [8.583, 8.67, 6.087], [9.962, 6.031, 12.38], [2.398, 1.393, 12.164], [3.155, 3.699, 8.25], [9.185, 4.072, 5.99], [2.219, 2.876, 11.493], [2.715, 8.076, 10.414], [3.506, 0.047, 10.204], [6.493, 8.282, 9.734], [2.905, 9.26, 7.983], [5.142, 0.493, 12.188], [5.642, 3.515, 9.817], [3.508, 9.114, 9.44], [1.441, 1.63, 7.686], [7.373, 2.01, 6.17], [2.531, 6.176, 7.7], [7.741, 3.559, 6.621], [5.068, 5.57, 7.98], [2.299, 7.861, 5.76], [6.284, 1.317, 8.441], [3.549, 0.283, 11.814], [1.52, 2.831, 10.023], [4.28, 0.814, 16.816], [3.77, 3.299, 11.56], [7.502, 10.274, 13.246], [8.574, 0.166, 7.712], [9.139, -0.135, 13.286], [7.752, 3.458, 8.277], [6.348, 9.876, 12.159], [6.83, 2.587, 9.288], [4.745, 4.343, 10.854], [8.464, 2.375, 11.843], [7.122, 0.737, 7.185], [2.515, 6.272, 6.083], [0.587, 4.054, 7.706], [3.117, 9.437, 12.594], [10.002, 3.817, 14.001], [3.754, 5.415, 10.119], [2.121, 0.061, 5.782], [1.067, 1.28, 6.117], [10.476, 7.409, 13.124], [4.037, 5.784, 5.606], [10.129, 0.573, 5.783], [4.997, 8.563, 9.207], [3.575, 5.255, 8.535], [0.416, 9.106, 7.207], [7.368, 2.854, 12.957], [7.108, 8.424, 6.786], [6.566, 6.348, 13.678], [5.492, 5.781, 6.42], [1.964, 9.177, 6.657], [5.693, 5.052, 11.948], [5.83, 8.493, 12.79], [1.657, 3.068, 8.422], [7.347, 8.009, 8.346], [10.336, 4.445, 12.537], [6.931, 9.583, 10.654], [6.373, 9.893, 6.627], [6.448, 7.052, 10.791], [1.391, 4.014, 12.312], [2.885, 7.931, 12.034], [0.985, 2.749, 5.408], [1.237, 5.369, 5.534], [7.686, 1.985, 10.499], [6.233, 7.219, 6.154], [6.572, 4.59, 6.094], [0.334, 4.105, 6.105], [10.348, 6.997, 14.68], [8.911, 1.958, 16.656], [2.981, 7.274, 22.591], [1.218, 2.341, 24.406], [4.73, 6.161, 22.878], [6.475, 4.754, 22.392], [10.228, 0.655, 18.641], [5.024, 3.474, 17.189], [8.234, -0.466, 24.343], [6.41, -0.555, 20.188], [4.726, 2.345, 24.404], [1.224, -0.468, 24.349], [4.723, 0.91, 22.879], [10.055, 3.174, 18.723], [1.23, 6.158, 22.884], [9.96, 4.501, 20.3], [8.221, 2.344, 24.402], [8.284, 3.264, 20.604], [10.142, 5.073, 16.456], [1.18, 0.721, 20.749], [7.322, 3.681, 18.377], [9.972, 3.494, 23.979], [6.189, 1.254, 18.874], [6.612, 4.354, 20.346], [2.968, -0.503, 22.394], [9.94, -0.693, 20.226], [1.255, 8.717, 20.401], [8.291, 1.897, 18.77], [2.971, 3.493, 23.979], [3.057, -0.628, 20.334], [6.473, 2.025, 22.584], [1.198, 7.178, 19.126], [4.722, 4.785, 24.345], [1.219, 0.907, 22.877], [4.736, 7.593, 24.406], [8.152, 7.241, 19.18], [1.261, 5.908, 20.745], [6.474, 3.495, 23.973], [8.229, 7.594, 24.404], [6.48, 7.277, 22.582], [4.752, 7.142, 19.027], [3.111, 8.646, 18.474], [9.972, 4.754, 22.398], [3.047, 4.543, 20.265], [8.033, 6.61, 17.104], [9.982, 8.746, 23.975], [9.983, 7.275, 22.591], [2.809, 3.244, 18.561], [4.682, 0.601, 20.778], [8.183, 8.697, 20.545], [1.234, 7.59, 24.411], [1.271, 3.417, 20.604], [6.562, 5.013, 17.085], [1.22, 2.044, 19.154], [8.225, 0.91, 22.873], [6.482, 8.743, 23.974], [6.407, 8.472, 18.676], [1.091, -0.311, 16.638], [6.477, -0.499, 22.392], [8.22, 4.786, 24.351], [8.229, 6.16, 22.878], [4.726, -0.466, 24.348], [2.971, 2.022, 22.594], [9.978, -0.5, 22.388], [2.966, 4.749, 22.396], [4.645, 5.895, 20.743], [9.084, 8.756, 16.037], [8.249, 5.869, 20.75], [9.981, 6.016, 18.898], [1.224, 4.782, 24.356], [2.981, 8.743, 23.98], [8.258, 0.666, 20.555], [9.972, 2.028, 22.586], [9.924, 7.016, 16.519], [1.194, 7.176, 17.053], [9.89, 8.405, 18.59], [4.543, 2.096, 18.29], [8.087, -0.03, 17.816], [2.908, 4.978, 16.194], [2.863, 0.733, 18.785], [1.107, 2.765, 16.247], [4.69, 8.628, 20.464], [6.299, 8.514, 15.645], [6.452, 5.916, 19.03], [4.058, 6.886, 12.408], [9.748, 8.868, 12.876], [2.946, 5.999, 18.808], [7.539, 4.381, 15.428], [2.934, -0.602, 16.948], [4.915, 4.058, 14.514], [6.494, 4.366, 13.83], [9.608, 0.399, 14.734], [9.599, -0.043, 16.682], [5.08, 6.406, 16.981], [9.405, 3.65, 11.49], [9.976, 3.349, 15.845], [3.649, 8.86, 15.722], [4.832, 3.39, 20.034]]}, "run_times": ["melt and quench of 2 cells with the learned potential PET-MAD, 64 runs (169 atoms): 2,236 to 5,344 s each on 4 vCPUs (AMD EPYC, Intel Xeon).", "r²SCAN relaxation, 127 runs (169 atoms): 127 to 1,087 s each on 16 vCPUs (AMD EPYC, Intel Xeon).", "HSE06 single point, 4 runs (169 atoms): 777 to 958 s each on 16 vCPUs (Intel Xeon)."]}